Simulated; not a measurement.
{"formula": "BaCaZr2O6", "space_group": "Imm2", "property": "Seebeck coefficient against doping and temperature", "of": {"carriers": "holes"}, "method": {"name": "Boltzmann equation at a constant relaxation time, on r²SCAN's bands with spin–orbit coupling", "program": "The DFT code and BoltzTraP2 26.3.1", "known_error": "In our only tests with gaps over 1 eV in r²SCAN, on three oxides and TiCoSb, whose gaps reach 2.2 eV, it fell short of all 14 measured coefficients, typically by a third."}, "notes": ["BoltzTraP2 interpolated the bands from 228 k-points that symmetry leaves distinct, and misses further points near the edges by about 1 meV.", "Each mass is that of one parabolic band with as many holes and the same conductivity or Seebeck coefficient.", "The values without an axis are for grains of all orientations side by side.", "While one sign of carrier conducts, the coefficient depends on how the relaxation time changes with energy, and not on its length. The second set of values has scattering in proportion to the density of states, which in doped crystals missed measurements by more, nearly always falling short, and sometimes had the wrong sign.", "Doping only moves the Fermi level in the static crystal's bands, which is crude at 10²¹ per cm³. Phonon drag and polarons are left out, and whether the crystal can be so doped or so heated isn't calculated.", "The remaining notes are on the crystal's structure and ground state.", "The gap in r²SCAN is typically 20 to 30% too narrow, by our tests."], "caution": "Some of these results are doubtful; see the notes after them.", "values": {"net_doping_per_cm3": [1e+18, 1e+19, 1e+20, 1e+21], "seebeck_coefficient_microvolt_per_K": {"300 K": [722, 524, 329, 150], "600 K": [806, 607, 409, 216], "900 K": [854, 656, 458, 262]}, "seebeck_coefficient_with_scattering_by_density_of_states_microvolt_per_K": {"300 K": [630, 433, 242, 89], "600 K": [740, 542, 345, 159], "900 K": [799, 600, 403, 210]}, "seebeck_coefficient_by_axis_microvolt_per_K": {"a": {"300 K": [710, 512, 317, 138], "600 K": [794, 595, 398, 204], "900 K": [845, 647, 449, 254]}, "b": {"300 K": [762, 563, 365, 175], "600 K": [835, 637, 439, 242], "900 K": [881, 682, 484, 288]}, "c": {"300 K": [714, 516, 322, 146], "600 K": [797, 598, 400, 206], "900 K": [840, 642, 444, 248]}}, "conductivity_over_relaxation_time_1e18_per_ohm_m_s": {"300 K": [0.011, 0.11, 1.1, 10], "600 K": [0.0084, 0.084, 0.83, 7.8], "900 K": [0.0064, 0.064, 0.64, 6.0]}, "conductivity_over_relaxation_time_by_axis_1e18_per_ohm_m_s": {"a": {"300 K": [0.014, 0.14, 1.4, 12], "600 K": [0.0096, 0.096, 0.95, 8.6], "900 K": [0.007, 0.07, 0.69, 6.5]}, "b": {"300 K": [0.0068, 0.068, 0.69, 7.5], "600 K": [0.0066, 0.066, 0.66, 6.5], "900 K": [0.0058, 0.058, 0.57, 5.6]}, "c": {"300 K": [0.013, 0.13, 1.3, 11], "600 K": [0.0089, 0.089, 0.88, 8.1], "900 K": [0.0064, 0.064, 0.64, 6.0]}}, "fermi_level_below_the_valence_band_top_eV": {"300 K": [-0.14, -0.08, -0.02, 0.05], "600 K": [-0.36, -0.24, -0.12, 0.01], "900 K": [-0.6, -0.42, -0.24, -0.06]}, "conductivity_mass_in_electron_masses": {"300 K": [2.5, 2.5, 2.5, 2.7], "600 K": [3.4, 3.4, 3.4, 3.6], "900 K": [4.4, 4.4, 4.4, 4.7]}, "seebeck_mass_in_electron_masses": {"300 K": [5.9, 5.9, 5.9, 6.1], "600 K": [5.6, 5.6, 5.6, 5.5], "900 K": [5.4, 5.5, 5.4, 5.4]}, "highest_power_factor_over_relaxation_time_1e10_W_per_m_K2_s": {"300 K": 23, "600 K": 36, "900 K": 41}, "doping_at_that_power_factor_per_cm3": {"300 K": 9e+20, "600 K": 1e+21, "900 K": 1e+21}, "seebeck_coefficient_at_that_power_factor_microvolt_per_K": {"300 K": 155, "600 K": 216, "900 K": 262}, "gap_of_these_bands_eV": 4.25}, "structure": {"cell": {"a": 5.873, "b": 8.176, "c": 5.823}, "sites": [["Ba", "2a", 0, 0, 0], ["Ca", "2b", 0, 0.5, 0.0279], ["Zr", "4d", 0, 0.2506, 0.5037], ["O", "2a", 0, 0, 0.4438], ["O", "2b", 0, 0.5, 0.6095], ["O", "8e", 0.2332, 0.2955, 0.2328]], "relaxed_in": "r²SCAN", "starting_structure": "a calculated one from the Materials Project"}, "ground_state": {"method": "r²SCAN", "program": "dft", "energy_above_hull_meV_per_atom": 44, "magnetic_order": "none"}, "notes_on_the_results": {"notes": ["The bands have a gap of 4.25 eV, against a gap of 4.26 eV without spin–orbit coupling.", "Within 0.3 eV of their top, the valence bands have maxima at the zone-boundary point k = (0, 1, 0) (one valley), at the zone-boundary point k = (0.5, 0, 0.5) (2 valleys, 0.02 eV lower), at Γ (one valley, 0.03 eV lower), at a point near k = (0.08, 0.23, 0) (2 valleys, in one spin–orbit branch, 0.16 eV lower) and further off at other points. Here k is in the reciprocal axes of the conventional cell. Valleys with a barrier of under 15 meV between them count as one. Where the coupling parts the spins, a valley that is named for a point may lie beside it.", "The highest power factor is sought among the dopings of 10¹⁷ to 10²¹ per cm³ that give the coefficient the carriers' own sign, and leave the Fermi level within 0.5 eV of the gap. At 600 and 900 K it is still rising at one of those limits.", "The remaining notes are on the crystal's structure and ground state.", "Learned potentials relaxed some other structures of this formula and put them higher, and DFT didn't calculate them, so one may still be lower."]}, "run_times": {"this_property": ["r²SCAN+SOC single point with band energies, 3 runs (10 atoms, 4×4×4 k-mesh): from 9 s (bands at 58 k-points) to 25 s (bands at 187 k-points) on 16 vCPUs, summing to 47 s.", "BoltzTraP2, band interpolation and Boltzmann transport (10 atoms, 24 bands, 228 irreducible k-points): 13 s on 4 vCPUs (AMD EPYC).", "BoltzTraP2, band interpolation and search for valleys (10 atoms, 24 bands, 228 irreducible k-points): 6 s on 4 vCPUs (AMD EPYC).", "Together these used 14 vCPU-minutes."]}}